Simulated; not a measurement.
{"formula": "Sr3WO6", "space_group": "Cc", "property": "spontaneous polarisation and its reversal", "method": {"name": "r²SCAN, by the Berry phase along a path from a relaxed non-polar structure, at 0 K", "program": "The DFT code, with our own scripts for that structure, the path, the branch and the barrier", "known_error": "In our tests on 22 ferroelectric phases, the polarisation at 0 K was typically 28% from the one measured at finite temperature and usually too high, by half or more in all five with barriers under 5 meV per atom. At worst it was 6.6 times the measured one in SrBi₂Ta₂O₉ and 3.5 times in Sn₂P₂S₆, or 1.9 and 2.3 times other published values, which we took up only after seeing those misses. No measurement tests the barrier or the field."}, "notes": ["The polarisation is the change from the reference, a non-polar structure halfway to the reversed crystal, on the one branch that the Berry phase follows over 7 points of a path from there to the crystal, which are interpolated and not relaxed. It is the charge that this route carries, and one that moves other atoms, or turns whole molecules, can give another size or the opposite sign.", "The components add as vectors along the cell's oblique axes, and so aren't projections.", "The reference was relaxed with its symmetry held, and is given with its own axes, origin and order of sites.", "The ideal field comes from the path's steepest slope of the energy against the polarisation, with the whole crystal turning over at once. Real crystals switch at far lower fields, by moving the walls between domains, if they don't break down first.", "The values leave out spin–orbit coupling.", "The remaining notes are on the crystal's structure and ground state.", "In a wide-gap oxide of Ti, V, Nb, Ta, Mo or W, the gap in r²SCAN is typically 0 to 15% below the measured edge of absorption, by our tests."], "caution": "Some of these results are doubtful; see the notes after them.", "values": {"spontaneous_polarisation_μC_per_cm2": 7.6, "switching_barrier_upper_bound_meV_per_atom": 18.8, "polar_well_depth_upper_bound_meV_per_atom": 1.2, "ideal_switching_field_upper_bound_MV_per_cm": 111, "its_components_along_the_axes_μC_per_cm2": {"a": -7.6, "c": 0.1}, "quanta_between_branches_μC_per_cm2": {"a": 18.8, "c": 19.0}, "shifts_along_the_polarisation_Å": {"Sr1": 0.08, "Sr2": 0.23, "Sr3": -0.11, "Sr4": 0.0, "Sr5": 0.04, "Sr6": -0.05, "Sr7": 0.31, "Sr8": 0.01, "Sr9": 0.14, "W1": 0.01, "W2": 0.04, "W3": 0.04, "O1": 0.27, "O2": 0.02, "O3": -0.19, "O4": 0.05, "O5": 0.01, "O6": 0.38, "O7": -0.03, "O8": -0.27, "O9": 0.11, "O10": -0.08, "O11": 0.23, "O12": 0.1, "O13": -0.28, "O14": -0.06, "O15": 0.07, "O16": -0.07, "O17": -0.09, "O18": -0.16}, "reference_band_gap_eV": 3.15, "reference_energy_above_the_crystal_meV_per_atom": 1.2, "reference_structure": {"space_group": "P-1", "cell": {"a": 10.019, "b": 10.132, "c": 10.211, "alpha": 60.55, "beta": 81.21, "gamma": 72.19}, "sites": [["Sr", "2i", 0.0683, 0.9715, 0.3444], ["Sr", "2i", 0.1285, 0.3351, 0.6271], ["Sr", "2i", 0.1311, 0.6331, 0.9778], ["Sr", "2i", 0.245, 0.2104, 0.9868], ["Sr", "2i", 0.2526, 0.6494, 0.3067], ["Sr", "2i", 0.3137, 0.9272, 0.6008], ["Sr", "2i", 0.3297, 0.271, 0.2738], ["Sr", "2i", 0.3757, 0.8607, 0.9597], ["Sr", "2i", 0.3808, 0.536, 0.6785], ["W", "1a", 0, 0, 0], ["W", "1e", 0.5, 0.5, 0], ["W", "2i", 0.0059, 0.6613, 0.6731], ["W", "2i", 0.4926, 0.1781, 0.6632], ["O", "2i", 0.0093, 0.2144, 0.8841], ["O", "2i", 0.0734, 0.6772, 0.481], ["O", "2i", 0.0902, 0.3392, 0.1443], ["O", "2i", 0.1172, 0.9397, 0.857], ["O", "2i", 0.12, 0.446, 0.3331], ["O", "2i", 0.1234, 0.7764, 0.6772], ["O", "2i", 0.1288, 0.1329, 0.4418], ["O", "2i", 0.1466, 0.4742, 0.7742], ["O", "2i", 0.167, 0.9498, 0.1112], ["O", "2i", 0.3245, 0.1387, 0.78], ["O", "2i", 0.3316, 0.7961, 0.4356], ["O", "2i", 0.3544, 0.5703, 0.1158], ["O", "2i", 0.3786, 0.3982, 0.9794], ["O", "2i", 0.3881, 0.398, 0.5275], ["O", "2i", 0.419, 0.0432, 0.2061], ["O", "2i", 0.424, 0.6897, 0.8191], ["O", "2i", 0.4439, 0.1319, 0.5192], ["O", "2i", 0.4739, 0.7436, 0.2123]]}}, "structure": {"cell": {"a": 10.074, "b": 17.693, "c": 10.182, "beta": 108.66}, "sites": [["Sr", "4a", 0, 0.0674, 0], ["Sr", "4a", 0.0606, 0.2589, 0.873], ["Sr", "4a", 0.0664, 0.1046, 0.3822], ["Sr", "4a", 0.1002, 0.4251, 0.4007], ["Sr", "4a", 0.327, 0.405, 0.124], ["Sr", "4a", 0.3349, 0.2645, 0.6064], ["Sr", "4a", 0.3382, 0.0918, 0.1839], ["Sr", "4a", 0.4192, 0.223, 0.9697], ["Sr", "4a", 0.4344, 0.0756, 0.5438], ["W", "4a", 0.2027, 0.0846, 0.7505], ["W", "4a", 0.2052, 0.4179, 0.7558], ["W", "4a", 0.2108, 0.2542, 0.2607], ["O", "4a", 0.0429, 0.3821, 0.6104], ["O", "4a", 0.049, 0.0235, 0.7592], ["O", "4a", 0.077, 0.1561, 0.6283], ["O", "4a", 0.0905, 0.4148, 0.8763], ["O", "4a", 0.0923, 0.1701, 0.1723], ["O", "4a", 0.1029, 0.3165, 0.1214], ["O", "4a", 0.1184, 0.2708, 0.3931], ["O", "4a", 0.1504, 0.4805, 0.1983], ["O", "4a", 0.2006, 0.137, 0.9157], ["O", "4a", 0.2052, 0.0276, 0.5827], ["O", "4a", 0.2728, 0.316, 0.8167], ["O", "4a", 0.3098, 0.4119, 0.6288], ["O", "4a", 0.3196, 0.1755, 0.3923], ["O", "4a", 0.3421, 0.333, 0.3598], ["O", "4a", 0.3403, 0.0122, 0.8515], ["O", "4a", 0.3436, 0.2375, 0.1662], ["O", "4a", 0.3542, 0.4579, 0.9083], ["O", "4a", 0.3647, 0.1434, 0.7426]], "relaxed_in": "r²SCAN", "starting_structure": "a calculated one from the Materials Project"}, "ground_state": {"method": "r²SCAN", "program": "dft", "energy_above_hull_meV_per_atom": 0, "magnetic_order": "none"}, "notes_on_the_results": {"notes": ["The shifts of the crystal's sites run from the reference to the crystal, and are measured from the mean of the O atoms. The largest shift in any direction is 1.22 Å, of O.", "The path has a hump, 41% of the way from the crystal to the reference. It may be far smaller or absent on a better path, and another route could be easier. Without the hump, the barrier would be the reference's own height.", "The path has a gap at every point that was calculated.", "Another reference, in space group C2/c, lies 28.5 meV per atom above the crystal. Its unrelaxed path's barrier is 41.9 meV per atom. It gives the same polarisation.", "Of five possible references that were found, DFT was given only the two that a learned potential, PET-OMat, chose after relaxing each itself. No value here is the potential's."]}, "run_times": {"this_property": ["The learned potential PET-OMat, screening of polarisation-switching paths (60 atoms, 5 paths): 48 s on 4 vCPUs (Intel Xeon).", "r²SCAN relaxation, 4 runs (60 atoms): from 78 s (45 k-points, 2 steps) to 7.0 min (18 k-points, 10 steps) on 16 vCPUs (AMD EPYC), summing to 14 min.", "r²SCAN single point, 2 runs: 12 s (20 atoms, 144 k-points) and 73 s (60 atoms, 4×4×4 k-mesh) on 16 vCPUs (AMD EPYC).", "r²SCAN single point with band energies, 3 runs: from 8 s (20 atoms, 32 k-points, bands at 77 k-points) to 1.8 min (60 atoms, 18 k-points, bands at 36 k-points) on 16 vCPUs (AMD EPYC), summing to 3.0 min.", "r²SCAN single point with band energies (20 atoms, 32 k-points, bands at 12 k-points): 14 s on 4 vCPUs (AMD EPYC).", "r²SCAN single point with Berry-phase polarisation, 14 runs (60 atoms, 3×3×3 k-mesh): 3.8 to 11 min each on 16 vCPUs, summing to 83 min.", "Together these used 27 vCPU-hours."]}}